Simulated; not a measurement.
{"formula": "Ti7O13", "space_group": "P-1", "property": "surface energy and band edges", "of": {"face": "(1 0 3)", "terminations": ["half a plane of O, with 2 O at 0.29 Å beneath it as cut", "half a plane of O, with 2 O at 0.29 Å beneath it as cut"]}, "method": {"name": "r²SCAN+U (U = 1.4 eV on Ti) on a slab", "program": "dft"}, "notes": ["The cut leaves half of one plane on each side, and a face that ends in a whole plane can have very different values.", "The cut breaks 14.2 Ti–O (1.88 to 2.26 Å) bonds per nm², for the two new faces together.", "The slab's two sides end in the same planes, but their atoms may lie differently, so its energy and stress are their means, and any pair of numbers has one for each.", "In the slab, the orbitals that have a U started from the crystal's own filling. The free atoms were slightly shaken. The outer ions' other fillings weren't searched, and one may lie lower.", "The slab is bare and stoichiometric. A learned potential (PET-OMat) chose its cut and starting positions, from which r²SCAN+U relaxed it.", "The remaining notes are on the crystal's structure and ground state.", "r²SCAN+U can choose the wrong magnetic order, or give one to a crystal that really has none.", "A U can give moments to a compound with one d electron that really has none, as it does the metal SrVO₃, and VO₂, whose ions really pair."], "caution": "Some of these results are doubtful; see the notes after them.", "values": {"mean_surface_energy_J_per_m2": null, "ionisation_energy_eV": null, "electron_affinity_eV": null}, "structure": {"cell": {"a": 5.585, "b": 7.147, "c": 11.329, "alpha": 83.6, "beta": 89.39, "gamma": 71.47}, "sites": [["Ti", "1a", 0, 0, 0], ["Ti", "1c", 0, 0.5, 0], ["Ti", "2i", 0.2062, 0.2871, 0.5573], ["Ti", "2i", 0.2132, 0.7857, 0.5538], ["Ti", "2i", 0.2093, 0.4919, 0.2948], ["Ti", "2i", 0.215, 0.9963, 0.292], ["Ti", "2i", 0.3903, 0.2597, 0.8536], ["Ti", "2i", 0.3901, 0.7609, 0.8574], ["O", "2i", 0.0406, 0.4186, 0.8274], ["O", "2i", 0.0467, 0.5775, 0.5909], ["O", "2i", 0.1184, 0.7256, 0.9442], ["O", "2i", 0.132, 0.7357, 0.3773], ["O", "2i", 0.149, 0.8675, 0.7053], ["O", "2i", 0.2031, 0.0416, 0.4697], ["O", "2i", 0.2419, 0.9046, 0.1419], ["O", "2i", 0.291, 0.0273, 0.8944], ["O", "2i", 0.3153, 0.217, 0.2487], ["O", "2i", 0.3725, 0.3261, 0.011], ["O", "2i", 0.4372, 0.1844, 0.6858], ["O", "2i", 0.4529, 0.3464, 0.44], ["O", "2i", 0.5082, 0.4955, 0.7954]], "relaxed_in": "r²SCAN+U (U = 1.4 eV on Ti)", "starting_structure": "a measured one from the Crystallography Open Database", "slab": {"atoms": 160, "thickness_A": 12.1, "surface_cell": {"a": 7.15, "b": 19.95, "gamma": 81.1}}}, "ground_state": {"method": "r²SCAN+U", "program": "dft", "energy_above_hull_meV_per_atom": 3, "magnetic_order": "ferrimagnetic", "kind_of_order_is_decided_in_this_method": false}, "notes_on_the_results": {"notes": ["The slab, or the cell that it's set against, may not have kept the crystal's state of spins and orbitals. So its figures are unreliable, and none is given as a value.", "The remaining notes are on the crystal's structure and ground state.", "The magnetic order is undecided, since the lowest states are too close to rank with confidence."], "on_the_method": {"known_error": "None applies, since it gives no value."}}, "run_times": {"this_property": ["The learned potential PET-OMat, first guess at the structure, which DFT may not use (40 atoms): 14 s on 4 vCPUs (AMD EPYC).", "The learned potential PET-OMat, screening and relaxations of candidate slabs, 6 runs: from 10 s (at most 96 atoms) to 8.1 min (at most 200 atoms, 11 faces) on 16 vCPUs (AMD EPYC), summing to 21 min.", "r²SCAN+U relaxation in a fixed cell, 4 runs (spin-polarised): from 4.3 min (40 atoms, 96 k-points, 8 steps) to 31 min (160 atoms, 4 k-points, cell with vacuum, 14 steps) on 16 vCPUs (AMD EPYC), summing to 62 min.", "r²SCAN+U relaxation in a fixed cell (160 atoms, 8 k-points, spin-polarised, cell with vacuum, 14 steps): 25 min on 32 vCPUs (AMD EPYC).", "r²SCAN+U single point, 5 runs (spin-polarised): from 97 s (40 atoms, 96 k-points) to 7.3 min (160 atoms, 9 k-points, cell with vacuum) on 16 vCPUs (AMD EPYC), summing to 23 min.", "r²SCAN+U single point, with its SCF unconverged, 2 runs (200 atoms, 12 k-points, spin-polarised, cell with vacuum): 3.6 to 5.9 h each on 32 vCPUs (Intel Xeon).", "r²SCAN+U single point, out of memory (200 atoms, 12 k-points, spin-polarised, cell with vacuum): 42 s on 32 vCPUs (Intel Xeon).", "r²SCAN+U single point with band energies, 2 runs (40 atoms, bands at 1 k-point, spin-polarised): 27 s (18 k-points) and 55 s (48 k-points) on 16 vCPUs (AMD EPYC).", "HSE06 single point with band energies (40 atoms, 18 k-points, bands at 5 k-points, spin-polarised): 4.0 min on 16 vCPUs (AMD EPYC).", "Together these used 346 vCPU-hours.", "These runs were for 4 cuts of its faces together."]}}